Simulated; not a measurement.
{"formula": "SiC", "space_group": "R3m", "property": "point defect", "of": {"defect": "C vacancy", "site": ["C", "3a", 0, 0, 0.131]}, "method": {"name": "r²SCAN supercell at one k-point, searched from several starting structures in PBEsol, corrected for its size, and set against HSE06's band edges", "program": "VASP 6.6.1, with our DFT code for the band edges and the permittivity, and pydefect 0.10.1 for the correction", "known_error": "Seven anion vacancies' levels were 0.6 eV from measured ones on average; formation energies were 0.5 eV off for Schottky and Frenkel pairs, nearly all in halides, and a like calculation of neutral oxygen vacancies was 0.8 eV off."}, "notes": ["The remaining notes are on the crystal's structure and ground state.", "The gap in r²SCAN is typically 20 to 30% too narrow, by our tests."], "caution": "Some of these results are doubtful; see the notes after them.", "values": {"host_band_gap_eV": 2.74, "stable_charges": [2, 1, 0], "transition_levels": [{"charges": "+2/+1", "above_valence_band_eV": 1.72, "below_conduction_band_eV": 1.01}, {"charges": "+1/0", "above_valence_band_eV": 2.08, "below_conduction_band_eV": 0.66}], "formation_energy_with_fermi_level_at_valence_band_top_eV": {"+2": 0.46, "+1": 2.18, "0": 4.26, "-1": 7.05, "-2": 9.99}, "formation_energy_with_fermi_level_in_mid_gap_eV": 3.19, "growth_for_these_energies": {"favours_the_defect": "most", "chemical_potentials_from_elements_at_0_K_eV": {"C": -0.6}, "in_equilibrium_with": ["elemental Si"]}, "opposite_growth": {"chemical_potentials_from_elements_at_0_K_eV": {"C": 0.0}, "in_equilibrium_with": ["elemental C"], "adds_to_formation_energy_eV": 0.6}, "unpaired_electrons": {"+2": 0, "+1": 1, "0": 0}, "capture_of_a_carrier": {"charge_before": 1, "captures": "hole", "zero_phonon_line_eV": 1.72, "relaxation_energy_eV": 0.58, "mean_phonon_energy_meV": 65, "huang_rhys_factor": 8.9, "classical_barrier_to_nonradiative_capture_eV": 0.56, "emission_peak_if_radiative_eV": 1.14, "emission_width_at_300_K_eV": 0.5}}, "structure": {"cell": {"a": 3.079, "c": 52.864}, "sites": [["Si", "3a", 0, 0, 0], ["Si", "3a", 0, 0, 0.0953], ["Si", "3a", 0, 0, 0.2381], ["Si", "3a", 0, 0, 0.381], ["Si", "3a", 0, 0, 0.5238], ["Si", "3a", 0, 0, 0.6191], ["Si", "3a", 0, 0, 0.8095], ["C", "3a", 0, 0, 0.0357], ["C", "3a", 0, 0, 0.131], ["C", "3a", 0, 0, 0.2739], ["C", "3a", 0, 0, 0.4168], ["C", "3a", 0, 0, 0.5595], ["C", "3a", 0, 0, 0.6548], ["C", "3a", 0, 0, 0.8453]], "relaxed_in": "r²SCAN", "starting_structure": "a calculated one from the Materials Project"}, "ground_state": {"method": "r²SCAN", "program": "our DFT code", "energy_above_hull_meV_per_atom": 0, "magnetic_order": "none"}, "notes_on_the_results": {"notes": ["Charges from +4 to −2 were calculated, in a supercell of 126 atoms whose images lie 9.2 Å apart. There, at one mean-value k-point, away from Γ, VASP relaxed 20 defect structures with PBEsol, and then, with r²SCAN, the best at each charge that the defect held. A relaxation stops, often at its first step in the second functional, once it is predicted to gain under 4 meV more in the first or 8 meV in the second, and that gain is counted. One that runs out of steps may have up to 50 meV left. The size correction (after Kumagai and Oba) uses a static permittivity of 9.8 to 10.2 by axis. Of three sites it is on the one that is lowest at a charge of +4, by 0.03 and 0.09 eV in PBEsol. Its other charges were started only there, and on another site its levels may differ. Of the seven sites that C has, only three were calculated.", "Aligned by the mean electrostatic potential, HSE06's valence-band top lies 0.49 eV below r²SCAN's, and its conduction-band bottom 0.02 eV above r²SCAN's, whose gap is 2.22 eV with the supercell's settings. Unless it is said below, a deep level stays put while those edges move, so its depth changes by that edge's shift.", "No negative state was found to be stable in the gap (though the crossing (0/−1) lies only 0.06 eV inside the conduction band).", "At a charge of +2, its 4 nearest Si (at first 1.89 Å away) move about 0.15 Å outwards. At a charge of +1, with one unpaired electron and 51% of the atoms' spin on three Si, its 4 nearest Si (at first 1.89 Å away) move about 0.05 Å outwards. At a charge of 0, its 4 nearest Si (at first 1.89 Å away) move about 0.05 Å inwards.", "At a charge of −2 it or the atoms near it can rearrange, but the best such structure that was found misses being stable by 0.26 eV where it comes nearest: its 4 nearest Si (at first 1.89 Å away) move by up to 0.6 Å inwards.", "At a charge of +1 the defect can capture a hole from the valence-band top, which frees 1.72 eV. The atoms then move, by 1.8 amu^½ Å in mass-weighted distance, and give 0.58 eV to phonons, so the emission peaks at 1.14 eV. Of that relaxation, 0.08 eV is the correction for the cell's size, mostly for the ions' polarisation beyond it. The motion and its forces are only those within the cell. By the forces that set off that motion, the phonons' mean energy is 65 meV, and so the Huang–Rhys factor is 8.9. That makes the band 0.46 eV wide at half its height in the cold, and 0.50 eV at 300 K. The two states' parabolas cross 0.56 eV up, which is the classical barrier to capture without light. Any error in HSE06's gap passes into these energies. Stiff modes rule the phonons' mean energy, so the Huang–Rhys factor is a lower bound. In our tests in GaN, this method's emission peaks were 0.15 to 0.9 eV too low.", "HSE06 often makes so wide a gap too narrow, by a few tenths of an eV or, in the widest, by over 2 eV, so levels may lie further from one edge or both than is given, and one just inside the true gap may be missed. The edges' error also passes into the formation energies of charged states, and of those with a shallow or localised carrier."]}, "run_times": {"this_property": ["Our DFT code, r²SCAN single point (14 atoms, 64 k-points): 6 s on 4 vCPUs (AMD EPYC).", "Our DFT code, HSE06 single point with band energies (14 atoms, 64 k-points, bands at 1 k-point): 23 s on 16 vCPUs (AMD EPYC).", "Our DFT code, r²SCAN single point with band energies (14 atoms, 169 k-points, bands at 4 k-points): 10 s on 4 vCPUs (AMD EPYC).", "Our DFT code, r²SCAN DFPT Γ-point phonons, permittivity and Born charges with their ground state (14 atoms, 64 k-points, further k-points of its own for the field's response): 23 s on 16 vCPUs (AMD EPYC).", "pydefect, finite-size charge corrections, 23 runs: 2 to 4 s each on 4 vCPUs, summing to 61 s.", "Its runs, timed or not, include those on the perfect crystal, and any on an element, but not those behind its hull of competing phases."]}}